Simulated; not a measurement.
{"material": "amorphous BeZrO₃ on GaN", "family": "amorphous insulators on GaN and silicon carbide", "design": {"channel": "GaN", "host": "Zr", "guest": "Be", "share": 0.5, "nitrogen": 0}, "what": "one periodic stack of amorphous BeZrO₃ and GaN(0001), with two interfaces", "formula": "Be24Ga120Zr24H18N120O81", "method": "Quenched from the melt with the learned potential PET-MAD, and partly relaxed in r²SCAN with the channel's inner planes held. The barriers use this stack's line-up, HSE06 edges for the channel, and dielectric-dependent PBE0 edges for the vibrating glass. The channel is two mirrored halves, whose backs are capped with hydrogen and face each other across a gap.", "check_against_measurements": {"summary": "Barriers for holes were compared with 18 photoemission values from three groups, mostly of simple oxides on GaN. A change of insulator within one group's values was 0.63 eV off, against 1.03 eV for predicting no change, but among the metal oxides alone it was hardly better than predicting no change. Barriers for electrons failed the same check (1.6 eV off, no better than no change), and oxynitrides, the interface's own dipole and the other properties are unchecked.", "properties": {"barrier for holes": {"bar": "missed, with an error in a change of 0.63 eV, where 0.5 was allowed and predicting no change gives 1.03", "least_change_taken_as_resolved": "0.65 eV"}}, "failed": {"barrier for electrons": "an error in a change of 1.63 eV, against a bar of 0.50 and 1.60 for predicting no change"}}, "known_limit": "Against 12 measured cases on GaN and SiC, ten of this method's conduction edges were within about 0.8 eV, as often high as low. MgO's was about 3 eV too low, and that of an oxide of Al and Ti 1.5 eV too high. So a change in the barrier for electrons between insulators was no better than predicting none.", "caveats": ["By our own rule, a cell is partly crystallised if its cations' strongest Bragg peak is over half a perfect crystal's. Glassy ones have 0.15 to 0.4 of it, and some lie between.", "The hybrid's gaps of these glasses can miss those of real films by about 2 eV either way. Silica's is 9.9 eV against a measured 8.9 (Afanas'ev and Stesmans, 2000), and MgO's barriers on GaN are 2.3 eV for holes and 0.1 for electrons, against a measured 1.2 and 2.8 (Supardan and colleagues, 2019)."], "against_photoemission": "This very pair wasn't compared. In the check's ZrO₂ on GaN, the insulator's conduction edge over the channel's valence edge is 0.32 eV below one group's measured value, and the barrier for holes is 0.75 eV above one group's measured value. This design may miss by another amount.", "quench_ps": 13.8, "partly_crystallised": false, "strongest_bragg_peak_of_the_cations": 0.189, "barriers_ev": {"electrons": 1.915, "holes": 0.986}, "r2scan_gap_at_one_k_point_ev": 2.428, "largest_force_left_ev_angstrom": 0.092, "structure_from_learned_potential": {"lattice_angstrom": [[9.567, 5.524, 0.0], [-9.567, 5.524, 0.0], [0.0, 0.0, 44.222]], "sites_fractional": [["Ga", 0.9991, 0.501, 0.634], ["Ga", 0.1718, 0.8338, 0.6302], ["Ga", 0.0053, 0.0021, 0.6337], ["Ga", 0.1687, 0.3428, 0.6354], ["Ga", 0.343, 0.6702, 0.6375], ["Ga", 0.3339, 0.1682, 0.6324], ["Ga", 0.4977, 0.497, 0.6365], ["Ga", 0.6677, 0.84, 0.6362], ["Ga", 0.5042, 0.0028, 0.6337], ["Ga", 0.6686, 0.3381, 0.6337], ["Ga", 0.8427, 0.6748, 0.635], ["Ga", 0.841, 0.1675, 0.6315], ["N", 0.1717, 0.6634, 0.621], ["N", 0.3385, 0.004, 0.6178], ["N", 0.1685, 0.1747, 0.6207], ["N", 0.3373, 0.5039, 0.6203], ["N", 0.5011, 0.8353, 0.6199], ["N", 0.5017, 0.3347, 0.6193], ["N", 0.6685, 0.6689, 0.6236], ["N", 0.8363, 0.9972, 0.6192], ["N", 0.6724, 0.1711, 0.6208], ["N", 0.835, 0.5053, 0.6196], ["N", 0.0038, 0.8356, 0.6182], ["N", 0.0027, 0.3379, 0.6188], ["Ga", 0.168, 0.6652, 0.5761], ["Ga", 0.3345, 0.001, 0.5747], ["Ga", 0.1667, 0.1682, 0.576], ["Ga", 0.3339, 0.5007, 0.5764], ["Ga", 0.4995, 0.8328, 0.5761], ["Ga", 0.5003, 0.334, 0.5756], ["Ga", 0.6666, 0.6668, 0.5773], ["Ga", 0.8333, 0.9985, 0.5755], ["Ga", 0.667, 0.1672, 0.5759], ["Ga", 0.8338, 0.501, 0.5757], ["Ga", 0.9997, 0.8333, 0.5749], ["Ga", 0.001, 0.3343, 0.5753], ["N", 0.0, 0.5, 0.5613], ["N", 0.1667, 0.8333, 0.5613], ["N", 0.0, 0.0, 0.5613], ["N", 0.1667, 0.3333, 0.5613], ["N", 0.3333, 0.6667, 0.5613], ["N", 0.3333, 0.1667, 0.5613], ["N", 0.5, 0.5, 0.5613], ["N", 0.6667, 0.8333, 0.5613], ["N", 0.5, 0.0, 0.5613], ["N", 0.6667, 0.3333, 0.5613], ["N", 0.8333, 0.6667, 0.5613], ["N", 0.8333, 0.1667, 0.5613], ["Ga", 0.0, 0.5, 0.517], ["Ga", 0.1667, 0.8333, 0.517], ["Ga", 0.0, 0.0, 0.517], ["Ga", 0.1667, 0.3333, 0.517], ["Ga", 0.3333, 0.6667, 0.517], ["Ga", 0.3333, 0.1667, 0.517], ["Ga", 0.5, 0.5, 0.517], ["Ga", 0.6667, 0.8333, 0.517], ["Ga", 0.5, 0.0, 0.517], ["Ga", 0.6667, 0.3333, 0.517], ["Ga", 0.8333, 0.6667, 0.517], ["Ga", 0.8333, 0.1667, 0.517], ["N", 0.1667, 0.6667, 0.5025], ["N", 0.3333, 1.0, 0.5025], ["N", 0.1667, 0.1667, 0.5025], ["N", 0.3333, 0.5, 0.5025], ["N", 0.5, 0.8333, 0.5025], ["N", 0.5, 0.3333, 0.5025], ["N", 0.6667, 0.6667, 0.5025], ["N", 0.8333, 1.0, 0.5025], ["N", 0.6667, 0.1667, 0.5025], ["N", 0.8333, 0.5, 0.5025], ["N", 0.0, 0.8333, 0.5025], ["N", 1.0, 0.3333, 0.5025], ["Ga", 0.1667, 0.6667, 0.4583], ["Ga", 0.3333, 1.0, 0.4583], ["Ga", 0.1667, 0.1667, 0.4583], ["Ga", 0.3333, 0.5, 0.4583], ["Ga", 0.5, 0.8333, 0.4583], ["Ga", 0.5, 0.3333, 0.4583], ["Ga", 0.6667, 0.6667, 0.4583], ["Ga", 0.8333, 1.0, 0.4583], ["Ga", 0.6667, 0.1667, 0.4583], ["Ga", 0.8333, 0.5, 0.4583], ["Ga", 0.0, 0.8333, 0.4583], ["Ga", 1.0, 0.3333, 0.4583], ["N", 0.0, 0.5, 0.4438], ["N", 0.1667, 0.8333, 0.4438], ["N", 0.0, 0.0, 0.4438], ["N", 0.1667, 0.3333, 0.4438], ["N", 0.3333, 0.6667, 0.4438], ["N", 0.3333, 0.1667, 0.4438], ["N", 0.5, 0.5, 0.4438], ["N", 0.6667, 0.8333, 0.4438], ["N", 0.5, 0.0, 0.4438], ["N", 0.6667, 0.3333, 0.4438], ["N", 0.8333, 0.6667, 0.4438], ["N", 0.8333, 0.1667, 0.4438], ["Ga", 0.0, 0.5, 0.3995], ["Ga", 0.1667, 0.8333, 0.3995], ["Ga", 0.0, 0.0, 0.3995], ["Ga", 0.1667, 0.3333, 0.3995], ["Ga", 0.3333, 0.6667, 0.3995], ["Ga", 0.3333, 0.1667, 0.3995], ["Ga", 0.5, 0.5, 0.3995], ["Ga", 0.6667, 0.8333, 0.3995], ["Ga", 0.5, 0.0, 0.3995], ["Ga", 0.6667, 0.3333, 0.3995], ["Ga", 0.8333, 0.6667, 0.3995], ["Ga", 0.8333, 0.1667, 0.3995], ["N", 0.1667, 0.6667, 0.3851], ["N", 0.3333, 1.0, 0.3851], ["N", 0.1667, 0.1667, 0.3851], ["N", 0.3333, 0.5, 0.3851], ["N", 0.5, 0.8333, 0.3851], ["N", 0.5, 0.3333, 0.3851], ["N", 0.6667, 0.6667, 0.3851], ["N", 0.8333, 1.0, 0.3851], ["N", 0.6667, 0.1667, 0.3851], ["N", 0.8333, 0.5, 0.3851], ["N", 0.0, 0.8333, 0.3851], ["N", 1.0, 0.3333, 0.3851], ["H", 0.3333, 1.0, 0.362], ["H", 0.1667, 0.1667, 0.362], ["H", 0.3333, 0.5, 0.362], ["H", 0.5, 0.8333, 0.362], ["H", 0.6667, 0.6667, 0.362], ["H", 0.6667, 0.1667, 0.362], ["H", 0.8333, 0.5, 0.362], ["H", 0.0, 0.8333, 0.362], ["H", 1.0, 0.3333, 0.362], ["Ga", 0.0011, 0.4995, 0.9972], ["Ga", 0.1761, 0.8343, 0.9994], ["Ga", 0.0004, 0.9975, 0.0075], ["Ga", 0.1651, 0.3293, 0.0], ["Ga", 0.3347, 0.6642, 0.9981], ["Ga", 0.3301, 0.161, 0.9992], ["Ga", 0.5022, 0.4962, 0.0004], ["Ga", 0.6614, 0.8205, 0.0004], ["Ga", 0.5062, 0.9982, 0.9985], ["Ga", 0.6672, 0.3285, 0.0008], ["Ga", 0.8363, 0.6657, 0.0029], ["Ga", 0.8337, 0.1657, 0.9991], ["N", 0.1674, 0.6636, 0.0135], ["N", 0.3412, 0.0021, 0.0142], ["N", 0.1669, 0.1646, 0.0158], ["N", 0.3332, 0.4968, 0.0134], ["N", 0.4993, 0.83, 0.0143], ["N", 0.4969, 0.327, 0.0141], ["N", 0.6664, 0.6616, 0.0163], ["N", 0.8302, 0.994, 0.0137], ["N", 0.6692, 0.1637, 0.0149], ["N", 0.8357, 0.496, 0.0147], ["N", 0.0083, 0.8343, 0.0149], ["N", 0.0, 0.3324, 0.0135], ["Ga", 0.1666, 0.6656, 0.0578], ["Ga", 0.3351, 0.0008, 0.0582], ["Ga", 0.1687, 0.1683, 0.0598], ["Ga", 0.3337, 0.5004, 0.0581], ["Ga", 0.4991, 0.833, 0.0583], ["Ga", 0.4997, 0.3325, 0.0584], ["Ga", 0.6661, 0.666, 0.0595], ["Ga", 0.8311, 0.9994, 0.0591], ["Ga", 0.6666, 0.166, 0.0586], ["Ga", 0.8342, 0.4985, 0.0586], ["Ga", 0.0017, 0.8322, 0.0597], ["Ga", 0.9999, 0.3339, 0.058], ["N", 0.0, 0.5, 0.0732], ["N", 0.1667, 0.8333, 0.0732], ["N", 0.0, 0.0, 0.0732], ["N", 0.1667, 0.3333, 0.0732], ["N", 0.3333, 0.6667, 0.0732], ["N", 0.3333, 0.1667, 0.0732], ["N", 0.5, 0.5, 0.0732], ["N", 0.6667, 0.8333, 0.0732], ["N", 0.5, 0.0, 0.0732], ["N", 0.6667, 0.3333, 0.0732], ["N", 0.8333, 0.6667, 0.0732], ["N", 0.8333, 0.1667, 0.0732], ["Ga", 0.0, 0.5, 0.1175], ["Ga", 0.1667, 0.8333, 0.1175], ["Ga", 0.0, 0.0, 0.1175], ["Ga", 0.1667, 0.3333, 0.1175], ["Ga", 0.3333, 0.6667, 0.1175], ["Ga", 0.3333, 0.1667, 0.1175], ["Ga", 0.5, 0.5, 0.1175], ["Ga", 0.6667, 0.8333, 0.1175], ["Ga", 0.5, 0.0, 0.1175], ["Ga", 0.6667, 0.3333, 0.1175], ["Ga", 0.8333, 0.6667, 0.1175], ["Ga", 0.8333, 0.1667, 0.1175], ["N", 0.1667, 0.6667, 0.1319], ["N", 0.3333, 1.0, 0.1319], ["N", 0.1667, 0.1667, 0.1319], ["N", 0.3333, 0.5, 0.1319], ["N", 0.5, 0.8333, 0.1319], ["N", 0.5, 0.3333, 0.1319], ["N", 0.6667, 0.6667, 0.1319], ["N", 0.8333, 1.0, 0.1319], ["N", 0.6667, 0.1667, 0.1319], ["N", 0.8333, 0.5, 0.1319], ["N", 0.0, 0.8333, 0.1319], ["N", 1.0, 0.3333, 0.1319], ["Ga", 0.1667, 0.6667, 0.1762], ["Ga", 0.3333, 1.0, 0.1762], ["Ga", 0.1667, 0.1667, 0.1762], ["Ga", 0.3333, 0.5, 0.1762], ["Ga", 0.5, 0.8333, 0.1762], ["Ga", 0.5, 0.3333, 0.1762], ["Ga", 0.6667, 0.6667, 0.1762], ["Ga", 0.8333, 1.0, 0.1762], ["Ga", 0.6667, 0.1667, 0.1762], ["Ga", 0.8333, 0.5, 0.1762], ["Ga", 0.0, 0.8333, 0.1762], ["Ga", 1.0, 0.3333, 0.1762], ["N", 0.0, 0.5, 0.1907], ["N", 0.1667, 0.8333, 0.1907], ["N", 0.0, 0.0, 0.1907], ["N", 0.1667, 0.3333, 0.1907], ["N", 0.3333, 0.6667, 0.1907], ["N", 0.3333, 0.1667, 0.1907], ["N", 0.5, 0.5, 0.1907], ["N", 0.6667, 0.8333, 0.1907], ["N", 0.5, 0.0, 0.1907], ["N", 0.6667, 0.3333, 0.1907], ["N", 0.8333, 0.6667, 0.1907], ["N", 0.8333, 0.1667, 0.1907], ["Ga", 0.0, 0.5, 0.2349], ["Ga", 0.1667, 0.8333, 0.2349], ["Ga", 0.0, 0.0, 0.2349], ["Ga", 0.1667, 0.3333, 0.2349], ["Ga", 0.3333, 0.6667, 0.2349], ["Ga", 0.3333, 0.1667, 0.2349], ["Ga", 0.5, 0.5, 0.2349], ["Ga", 0.6667, 0.8333, 0.2349], ["Ga", 0.5, 0.0, 0.2349], ["Ga", 0.6667, 0.3333, 0.2349], ["Ga", 0.8333, 0.6667, 0.2349], ["Ga", 0.8333, 0.1667, 0.2349], ["N", 0.1667, 0.6667, 0.2494], ["N", 0.3333, 1.0, 0.2494], ["N", 0.1667, 0.1667, 0.2494], ["N", 0.3333, 0.5, 0.2494], ["N", 0.5, 0.8333, 0.2494], ["N", 0.5, 0.3333, 0.2494], ["N", 0.6667, 0.6667, 0.2494], ["N", 0.8333, 1.0, 0.2494], ["N", 0.6667, 0.1667, 0.2494], ["N", 0.8333, 0.5, 0.2494], ["N", 0.0, 0.8333, 0.2494], ["N", 1.0, 0.3333, 0.2494], ["H", 0.3333, 1.0, 0.2725], ["H", 0.1667, 0.1667, 0.2725], ["H", 0.3333, 0.5, 0.2725], ["H", 0.5, 0.8333, 0.2725], ["H", 0.6667, 0.6667, 0.2725], ["H", 0.6667, 0.1667, 0.2725], ["H", 0.8333, 0.5, 0.2725], ["H", 0.0, 0.8333, 0.2725], ["H", 1.0, 0.3333, 0.2725], ["O", 0.0406, 0.0288, 0.7632], ["O", 0.8587, 0.3955, 0.7294], ["Zr", 0.0283, 0.5355, 0.9116], ["O", 0.7307, 0.5864, 0.7996], ["O", 0.2733, 0.2463, 0.7266], ["Be", 0.2305, 0.368, 0.8895], ["Zr", 0.714, 0.5206, 0.9369], ["O", 0.519, 0.1607, 0.7222], ["O", 0.3905, 0.9058, 0.8582], ["Be", 0.5357, 0.0343, 0.7077], ["O", 0.8818, 0.1585, 0.6718], ["O", 0.2792, 0.1319, 0.9581], ["O", 0.6376, 0.4528, 0.73], ["Zr", 0.5059, 0.7935, 0.855], ["O", 0.9228, 0.8845, 0.8045], ["O", 0.4945, 0.886, 0.7214], ["Be", 0.1328, 0.8219, 0.7436], ["O", 0.3724, 0.034, 0.9143], ["O", 0.8336, 0.7497, 0.7473], ["O", 0.7743, 0.5737, 0.853], ["O", 0.8379, 0.6729, 0.9629], ["O", 0.431, 0.3403, 0.8361], ["Zr", 0.7283, 0.074, 0.8105], ["Be", 0.8995, 0.6759, 0.8763], ["Zr", 0.0786, 0.0669, 0.7167], ["Be", 0.9219, 0.0165, 0.7874], ["O", 0.3918, 0.4587, 0.8955], ["Be", 0.0778, 0.6312, 0.8384], ["O", 0.3428, 0.6359, 0.8315], ["O", 0.1046, 0.9, 0.7189], ["O", 0.2261, 0.2338, 0.7972], ["O", 0.6612, 0.3255, 0.9592], ["O", 0.644, 0.6097, 0.9072], ["Zr", 0.7568, 0.7447, 0.8309], ["O", 0.1342, 0.6871, 0.7453], ["O", 0.15, 0.287, 0.9595], ["O", 0.0123, 0.2188, 0.735], ["O", 0.7853, 0.9979, 0.7702], ["O", 0.5816, 0.3394, 0.9063], ["Be", 0.3273, 0.9941, 0.6769], ["O", 0.0992, 0.8469, 0.7769], ["O", 0.7527, 0.1277, 0.7183], ["O", 0.5521, 0.015, 0.9572], ["O", 0.1421, 0.4327, 0.9051], ["O", 0.0325, 0.9827, 0.6739], ["Zr", 0.0065, 0.2981, 0.8384], ["O", 0.3404, 0.6723, 0.956], ["Be", 0.2443, 0.9904, 0.9392], ["Be", 0.7996, 0.1931, 0.8816], ["Be", 0.769, 0.8206, 0.7281], ["O", 0.6199, 0.7401, 0.7904], ["O", 0.0566, 0.7086, 0.8651], ["Be", 0.521, 0.7883, 0.698], ["O", 0.1742, 0.712, 0.8116], ["O", 0.2287, 0.8574, 0.9595], ["Zr", 0.1754, 0.0362, 0.8074], ["O", 0.706, 0.9025, 0.8417], ["Be", 0.293, 0.6872, 0.8043], ["O", 0.3797, 0.662, 0.6793], ["Be", 0.8424, 0.0817, 0.7395], ["Be", 0.9759, 0.4214, 0.785], ["Zr", 0.3584, 0.4591, 0.8218], ["Be", 0.0518, 0.8481, 0.6844], ["Zr", 0.5467, 0.8515, 0.7635], ["O", 0.8824, 0.8155, 0.8703], ["O", 0.1888, 0.8567, 0.6711], ["Be", 0.4159, 0.9673, 0.8256], ["O", 0.9507, 0.1694, 0.8778], ["Zr", 0.0131, 0.0081, 0.8871], ["O", 0.548, 0.6136, 0.8467], ["Be", 0.2718, 0.5172, 0.6939], ["Zr", 0.6719, 0.2504, 0.7545], ["Zr", 0.9627, 0.3213, 0.7017], ["Zr", 0.627, 0.5968, 0.7638], ["Be", 0.22, 0.2159, 0.9416], ["O", 0.1561, 0.3839, 0.6762], ["O", 0.6544, 0.8846, 0.676], ["O", 0.5105, 0.9082, 0.8132], ["O", 0.7829, 0.1989, 0.8463], ["Zr", 0.4746, 0.6101, 0.9273], ["O", 0.6642, 0.3726, 0.6753], ["O", 0.1528, 0.0062, 0.8524], ["O", 0.3363, 0.1412, 0.6744], ["O", 0.6327, 0.792, 0.959], ["Zr", 0.2051, 0.338, 0.7602], ["O", 0.8335, 0.1511, 0.9577], ["Be", 0.0809, 0.6892, 0.7821], ["O", 0.168, 0.2105, 0.9083], ["O", 0.2167, 0.4995, 0.7279], ["Zr", 0.462, 0.3054, 0.7029], ["O", 0.5168, 0.499, 0.9588], ["O", 0.3478, 0.6984, 0.7713], ["O", 0.9419, 0.1272, 0.8126], ["O", 0.6006, 0.3156, 0.7891], ["O", 0.3774, 0.0772, 0.8135], ["O", 0.9547, 0.4733, 0.6755], ["O", 0.2187, 0.7293, 0.9102], ["O", 0.6637, 0.083, 0.9002], ["Zr", 0.8149, 0.5149, 0.7014], ["Zr", 0.7798, 0.4394, 0.8186], ["Be", 0.7738, 0.0234, 0.692], ["O", 0.6191, 0.307, 0.8458], ["Zr", 0.5675, 0.4462, 0.8716], ["O", 0.1129, 0.4097, 0.7913], ["O", 0.9777, 0.4698, 0.8408], ["O", 0.8969, 0.6987, 0.6773], ["O", 0.8738, 0.3234, 0.905], ["O", 0.8302, 0.285, 0.7903], ["Be", 0.9582, 0.8514, 0.7704], ["Be", 0.4983, 0.2494, 0.8204], ["Be", 0.235, 0.6325, 0.7456], ["O", 0.1152, 0.9391, 0.9134], ["O", 0.944, 0.5421, 0.7857], ["O", 0.2006, 0.3572, 0.8525], ["O", 0.4574, 0.4453, 0.6765], ["O", 0.4088, 0.4733, 0.7745], ["O", 0.5389, 0.7932, 0.9015], ["O", 0.6045, 0.7365, 0.7298], ["Be", 0.2726, 0.7581, 0.9433], ["O", 0.8764, 0.587, 0.9067], ["O", 0.8551, 0.9719, 0.7158], ["Zr", 0.9944, 0.2423, 0.925], ["O", 0.0123, 0.5026, 0.9554], ["Zr", 0.6876, 0.957, 0.9325], ["Zr", 0.57, 0.1667, 0.9249], ["Zr", 0.2275, 0.8862, 0.883], ["O", 0.5998, 0.0627, 0.772], ["O", 0.4737, 0.0078, 0.6744], ["O", 0.8857, 0.0083, 0.9216]]}, "structure_after_r2scan": {"lattice_angstrom": [[9.567, 5.524, 0.0], [-9.567, 5.524, 0.0], [0.0, 0.0, 44.222]], "sites_fractional": [["Ga", 0.9968, 0.5007, 0.6343], ["Ga", 0.1713, 0.8346, 0.631], ["Ga", 0.0037, 0.002, 0.6337], ["Ga", 0.1671, 0.3428, 0.6355], ["Ga", 0.3401, 0.6695, 0.6372], ["Ga", 0.333, 0.1681, 0.6325], ["Ga", 0.4961, 0.4963, 0.6366], ["Ga", 0.6652, 0.8387, 0.636], ["Ga", 0.5037, 0.0034, 0.634], ["Ga", 0.6671, 0.3386, 0.6341], ["Ga", 0.8419, 0.6751, 0.6354], ["Ga", 0.8396, 0.1672, 0.6317], ["N", 0.1695, 0.6637, 0.6212], ["N", 0.3377, 0.004, 0.618], ["N", 0.1675, 0.1745, 0.6208], ["N", 0.3359, 0.5037, 0.6204], ["N", 0.4992, 0.8351, 0.6198], ["N", 0.5003, 0.3345, 0.6194], ["N", 0.6674, 0.6685, 0.6236], ["N", 0.8346, 0.997, 0.6193], ["N", 0.6717, 0.1718, 0.6208], ["N", 0.8335, 0.5054, 0.6197], ["N", 0.0035, 0.836, 0.6184], ["N", 0.0011, 0.3379, 0.6189], ["Ga", 0.1677, 0.6654, 0.5763], ["Ga", 0.3344, 0.0009, 0.5749], ["Ga", 0.1667, 0.1683, 0.5761], ["Ga", 0.3338, 0.5007, 0.5765], ["Ga", 0.4992, 0.8329, 0.5761], ["Ga", 0.5001, 0.3339, 0.5757], ["Ga", 0.6665, 0.6667, 0.5774], ["Ga", 0.8331, 0.9986, 0.5755], ["Ga", 0.6669, 0.1675, 0.576], ["Ga", 0.8335, 0.501, 0.5758], ["Ga", 0.9998, 0.8333, 0.5751], ["Ga", 0.0009, 0.3344, 0.5754], ["N", 0.0, 0.5, 0.5613], ["N", 0.1667, 0.8333, 0.5613], ["N", 0.0, 0.0, 0.5613], ["N", 0.1667, 0.3333, 0.5613], ["N", 0.3333, 0.6667, 0.5613], ["N", 0.3333, 0.1667, 0.5613], ["N", 0.5, 0.5, 0.5613], ["N", 0.6667, 0.8333, 0.5613], ["N", 0.5, 0.0, 0.5613], ["N", 0.6667, 0.3333, 0.5613], ["N", 0.8333, 0.6667, 0.5613], ["N", 0.8333, 0.1667, 0.5613], ["Ga", 0.0, 0.5, 0.517], ["Ga", 0.1667, 0.8333, 0.517], ["Ga", 0.0, 0.0, 0.517], ["Ga", 0.1667, 0.3333, 0.517], ["Ga", 0.3333, 0.6667, 0.517], ["Ga", 0.3333, 0.1667, 0.517], ["Ga", 0.5, 0.5, 0.517], ["Ga", 0.6667, 0.8333, 0.517], ["Ga", 0.5, 0.0, 0.517], ["Ga", 0.6667, 0.3333, 0.517], ["Ga", 0.8333, 0.6667, 0.517], ["Ga", 0.8333, 0.1667, 0.517], ["N", 0.1667, 0.6667, 0.5025], ["N", 0.3333, 1.0, 0.5025], ["N", 0.1667, 0.1667, 0.5025], ["N", 0.3333, 0.5, 0.5025], ["N", 0.5, 0.8333, 0.5025], ["N", 0.5, 0.3333, 0.5025], ["N", 0.6667, 0.6667, 0.5025], ["N", 0.8333, 1.0, 0.5025], ["N", 0.6667, 0.1667, 0.5025], ["N", 0.8333, 0.5, 0.5025], ["N", 0.0, 0.8333, 0.5025], ["N", 1.0, 0.3333, 0.5025], ["Ga", 0.1667, 0.6667, 0.4583], ["Ga", 0.3333, 1.0, 0.4583], ["Ga", 0.1667, 0.1667, 0.4583], ["Ga", 0.3333, 0.5, 0.4583], ["Ga", 0.5, 0.8333, 0.4583], ["Ga", 0.5, 0.3333, 0.4583], ["Ga", 0.6667, 0.6667, 0.4583], ["Ga", 0.8333, 1.0, 0.4583], ["Ga", 0.6667, 0.1667, 0.4583], ["Ga", 0.8333, 0.5, 0.4583], ["Ga", 0.0, 0.8333, 0.4583], ["Ga", 1.0, 0.3333, 0.4583], ["N", 0.0, 0.5, 0.4438], ["N", 0.1667, 0.8333, 0.4438], ["N", 0.0, 0.0, 0.4438], ["N", 0.1667, 0.3333, 0.4438], ["N", 0.3333, 0.6667, 0.4438], ["N", 0.3333, 0.1667, 0.4438], ["N", 0.5, 0.5, 0.4438], ["N", 0.6667, 0.8333, 0.4438], ["N", 0.5, 0.0, 0.4438], ["N", 0.6667, 0.3333, 0.4438], ["N", 0.8333, 0.6667, 0.4438], ["N", 0.8333, 0.1667, 0.4438], ["Ga", 0.0, 0.5, 0.3995], ["Ga", 0.1667, 0.8333, 0.3995], ["Ga", 0.0, 0.0, 0.3995], ["Ga", 0.1667, 0.3333, 0.3995], ["Ga", 0.3333, 0.6667, 0.3995], ["Ga", 0.3333, 0.1667, 0.3995], ["Ga", 0.5, 0.5, 0.3995], ["Ga", 0.6667, 0.8333, 0.3995], ["Ga", 0.5, 0.0, 0.3995], ["Ga", 0.6667, 0.3333, 0.3995], ["Ga", 0.8333, 0.6667, 0.3995], ["Ga", 0.8333, 0.1667, 0.3995], ["N", 0.1667, 0.6667, 0.3851], ["N", 0.3333, 1.0, 0.3851], ["N", 0.1667, 0.1667, 0.3851], ["N", 0.3333, 0.5, 0.3851], ["N", 0.5, 0.8333, 0.3851], ["N", 0.5, 0.3333, 0.3851], ["N", 0.6667, 0.6667, 0.3851], ["N", 0.8333, 1.0, 0.3851], ["N", 0.6667, 0.1667, 0.3851], ["N", 0.8333, 0.5, 0.3851], ["N", 0.0, 0.8333, 0.3851], ["N", 1.0, 0.3333, 0.3851], ["H", 0.3333, 1.0, 0.362], ["H", 0.1667, 0.1667, 0.362], ["H", 0.3333, 0.5, 0.362], ["H", 0.5, 0.8333, 0.362], ["H", 0.6667, 0.6667, 0.362], ["H", 0.6667, 0.1667, 0.362], ["H", 0.8333, 0.5, 0.362], ["H", 0.0, 0.8333, 0.362], ["H", 1.0, 0.3333, 0.362], ["Ga", 0.9989, 0.5001, 0.9974], ["Ga", 0.174, 0.8347, 0.9995], ["Ga", 0.9992, 0.9981, 0.007], ["Ga", 0.1628, 0.3297, 1.0], ["Ga", 0.3328, 0.6653, 0.998], ["Ga", 0.3277, 0.1616, 0.9989], ["Ga", 0.4997, 0.4969, 0.0003], ["Ga", 0.6595, 0.8211, 0.0002], ["Ga", 0.5042, 0.9988, 0.9986], ["Ga", 0.6648, 0.3285, 0.0008], ["Ga", 0.8335, 0.6653, 0.0028], ["Ga", 0.8318, 0.1661, 0.9991], ["N", 0.1659, 0.6644, 0.0136], ["N", 0.3392, 0.0028, 0.0142], ["N", 0.1655, 0.1653, 0.0158], ["N", 0.3311, 0.4977, 0.0134], ["N", 0.4978, 0.8308, 0.0144], ["N", 0.4949, 0.3277, 0.0141], ["N", 0.6643, 0.6621, 0.0163], ["N", 0.8289, 0.9944, 0.0137], ["N", 0.6676, 0.1643, 0.0149], ["N", 0.8333, 0.4959, 0.0148], ["N", 0.006, 0.8341, 0.0148], ["N", 0.9982, 0.3329, 0.0136], ["Ga", 0.1665, 0.6657, 0.0578], ["Ga", 0.3351, 0.001, 0.0581], ["Ga", 0.1685, 0.1683, 0.0597], ["Ga", 0.3332, 0.5005, 0.0579], ["Ga", 0.4988, 0.8331, 0.0582], ["Ga", 0.4993, 0.3326, 0.0583], ["Ga", 0.6657, 0.666, 0.0594], ["Ga", 0.8309, 0.9994, 0.0589], ["Ga", 0.6663, 0.1661, 0.0585], ["Ga", 0.8338, 0.4985, 0.0585], ["Ga", 0.0015, 0.8323, 0.0595], ["Ga", 0.9996, 0.334, 0.0579], ["N", 0.0, 0.5, 0.0732], ["N", 0.1667, 0.8333, 0.0732], ["N", 0.0, 0.0, 0.0732], ["N", 0.1667, 0.3333, 0.0732], ["N", 0.3333, 0.6667, 0.0732], ["N", 0.3333, 0.1667, 0.0732], ["N", 0.5, 0.5, 0.0732], ["N", 0.6667, 0.8333, 0.0732], ["N", 0.5, 0.0, 0.0732], ["N", 0.6667, 0.3333, 0.0732], ["N", 0.8333, 0.6667, 0.0732], ["N", 0.8333, 0.1667, 0.0732], ["Ga", 0.0, 0.5, 0.1175], ["Ga", 0.1667, 0.8333, 0.1175], ["Ga", 0.0, 0.0, 0.1175], ["Ga", 0.1667, 0.3333, 0.1175], ["Ga", 0.3333, 0.6667, 0.1175], ["Ga", 0.3333, 0.1667, 0.1175], ["Ga", 0.5, 0.5, 0.1175], ["Ga", 0.6667, 0.8333, 0.1175], ["Ga", 0.5, 0.0, 0.1175], ["Ga", 0.6667, 0.3333, 0.1175], ["Ga", 0.8333, 0.6667, 0.1175], ["Ga", 0.8333, 0.1667, 0.1175], ["N", 0.1667, 0.6667, 0.1319], ["N", 0.3333, 1.0, 0.1319], ["N", 0.1667, 0.1667, 0.1319], ["N", 0.3333, 0.5, 0.1319], ["N", 0.5, 0.8333, 0.1319], ["N", 0.5, 0.3333, 0.1319], ["N", 0.6667, 0.6667, 0.1319], ["N", 0.8333, 1.0, 0.1319], ["N", 0.6667, 0.1667, 0.1319], ["N", 0.8333, 0.5, 0.1319], ["N", 0.0, 0.8333, 0.1319], ["N", 1.0, 0.3333, 0.1319], ["Ga", 0.1667, 0.6667, 0.1762], ["Ga", 0.3333, 1.0, 0.1762], ["Ga", 0.1667, 0.1667, 0.1762], ["Ga", 0.3333, 0.5, 0.1762], ["Ga", 0.5, 0.8333, 0.1762], ["Ga", 0.5, 0.3333, 0.1762], ["Ga", 0.6667, 0.6667, 0.1762], ["Ga", 0.8333, 1.0, 0.1762], ["Ga", 0.6667, 0.1667, 0.1762], ["Ga", 0.8333, 0.5, 0.1762], ["Ga", 0.0, 0.8333, 0.1762], ["Ga", 1.0, 0.3333, 0.1762], ["N", 0.0, 0.5, 0.1907], ["N", 0.1667, 0.8333, 0.1907], ["N", 0.0, 0.0, 0.1907], ["N", 0.1667, 0.3333, 0.1907], ["N", 0.3333, 0.6667, 0.1907], ["N", 0.3333, 0.1667, 0.1907], ["N", 0.5, 0.5, 0.1907], ["N", 0.6667, 0.8333, 0.1907], ["N", 0.5, 0.0, 0.1907], ["N", 0.6667, 0.3333, 0.1907], ["N", 0.8333, 0.6667, 0.1907], ["N", 0.8333, 0.1667, 0.1907], ["Ga", 0.0, 0.5, 0.2349], ["Ga", 0.1667, 0.8333, 0.2349], ["Ga", 0.0, 0.0, 0.2349], ["Ga", 0.1667, 0.3333, 0.2349], ["Ga", 0.3333, 0.6667, 0.2349], ["Ga", 0.3333, 0.1667, 0.2349], ["Ga", 0.5, 0.5, 0.2349], ["Ga", 0.6667, 0.8333, 0.2349], ["Ga", 0.5, 0.0, 0.2349], ["Ga", 0.6667, 0.3333, 0.2349], ["Ga", 0.8333, 0.6667, 0.2349], ["Ga", 0.8333, 0.1667, 0.2349], ["N", 0.1667, 0.6667, 0.2494], ["N", 0.3333, 1.0, 0.2494], ["N", 0.1667, 0.1667, 0.2494], ["N", 0.3333, 0.5, 0.2494], ["N", 0.5, 0.8333, 0.2494], ["N", 0.5, 0.3333, 0.2494], ["N", 0.6667, 0.6667, 0.2494], ["N", 0.8333, 1.0, 0.2494], ["N", 0.6667, 0.1667, 0.2494], ["N", 0.8333, 0.5, 0.2494], ["N", 0.0, 0.8333, 0.2494], ["N", 1.0, 0.3333, 0.2494], ["H", 0.3333, 1.0, 0.2725], ["H", 0.1667, 0.1667, 0.2725], ["H", 0.3333, 0.5, 0.2725], ["H", 0.5, 0.8333, 0.2725], ["H", 0.6667, 0.6667, 0.2725], ["H", 0.6667, 0.1667, 0.2725], ["H", 0.8333, 0.5, 0.2725], ["H", 0.0, 0.8333, 0.2725], ["H", 1.0, 0.3333, 0.2725], ["O", 0.0308, 0.0292, 0.7635], ["O", 0.8493, 0.3904, 0.7291], ["Zr", 0.0194, 0.5347, 0.9117], ["O", 0.7197, 0.5866, 0.7999], ["O", 0.2613, 0.2447, 0.7264], ["Be", 0.2211, 0.3678, 0.8894], ["Zr", 0.7041, 0.5179, 0.9369], ["O", 0.5112, 0.1608, 0.7223], ["O", 0.3789, 0.905, 0.8584], ["Be", 0.546, 0.0407, 0.7083], ["O", 0.8753, 0.1566, 0.6722], ["O", 0.2723, 0.1313, 0.958], ["O", 0.6306, 0.4511, 0.7306], ["Zr", 0.4951, 0.7934, 0.855], ["O", 0.911, 0.8841, 0.8047], ["O", 0.4847, 0.8829, 0.7212], ["Be", 0.1229, 0.8219, 0.7439], ["O", 0.3636, 0.0311, 0.9143], ["O", 0.825, 0.7495, 0.7479], ["O", 0.7635, 0.5723, 0.8533], ["O", 0.829, 0.6687, 0.9629], ["O", 0.4197, 0.3409, 0.8364], ["Zr", 0.7167, 0.0732, 0.8104], ["Be", 0.8884, 0.6739, 0.8763], ["Zr", 0.0675, 0.0648, 0.7169], ["Be", 0.9101, 0.0152, 0.7874], ["O", 0.3816, 0.4555, 0.8959], ["Be", 0.0681, 0.6306, 0.8381], ["O", 0.3322, 0.6365, 0.8313], ["O", 0.0976, 0.9011, 0.7193], ["O", 0.2137, 0.2335, 0.7976], ["O", 0.6522, 0.3232, 0.9593], ["O", 0.6347, 0.6082, 0.9073], ["Zr", 0.7456, 0.7439, 0.8311], ["O", 0.1236, 0.6868, 0.7453], ["O", 0.1426, 0.2855, 0.9596], ["O", 0.9979, 0.2155, 0.7351], ["O", 0.7733, 0.9957, 0.7701], ["O", 0.5719, 0.3375, 0.9063], ["Be", 0.3307, 0.9972, 0.6777], ["O", 0.0886, 0.8465, 0.7771], ["O", 0.7322, 0.116, 0.7174], ["O", 0.5454, 0.0139, 0.9572], ["O", 0.135, 0.4334, 0.9057], ["O", 0.0282, 0.9833, 0.6741], ["Zr", 0.9964, 0.298, 0.8379], ["O", 0.3342, 0.6726, 0.956], ["Be", 0.2369, 0.9896, 0.939], ["Be", 0.7928, 0.1908, 0.8815], ["Be", 0.7595, 0.8184, 0.7286], ["O", 0.6044, 0.7361, 0.7908], ["O", 0.0458, 0.7064, 0.8651], ["Be", 0.5079, 0.7893, 0.6967], ["O", 0.1639, 0.7125, 0.8115], ["O", 0.2226, 0.8576, 0.9595], ["Zr", 0.1639, 0.0359, 0.8074], ["O", 0.6947, 0.9021, 0.8416], ["Be", 0.2824, 0.6873, 0.8041], ["O", 0.3704, 0.6616, 0.6793], ["Be", 0.8275, 0.0772, 0.739], ["Be", 0.9647, 0.4228, 0.7853], ["Zr", 0.3491, 0.4607, 0.8217], ["Be", 0.0507, 0.8507, 0.6848], ["Zr", 0.5347, 0.8494, 0.7634], ["O", 0.8718, 0.814, 0.8705], ["O", 0.1898, 0.8608, 0.6718], ["Be", 0.404, 0.9665, 0.8257], ["O", 0.9406, 0.1684, 0.8779], ["Zr", 0.0024, 0.0069, 0.8871], ["O", 0.5373, 0.6143, 0.8474], ["Be", 0.2616, 0.5178, 0.6939], ["Zr", 0.6604, 0.2516, 0.7549], ["Zr", 0.9578, 0.3217, 0.7015], ["Zr", 0.6153, 0.5954, 0.7639], ["Be", 0.2125, 0.215, 0.9414], ["O", 0.15, 0.3836, 0.6761], ["O", 0.6463, 0.8801, 0.6758], ["O", 0.4985, 0.9074, 0.8133], ["O", 0.7736, 0.1982, 0.8463], ["Zr", 0.4658, 0.6085, 0.9271], ["O", 0.661, 0.3739, 0.6755], ["O", 0.1415, 0.005, 0.8525], ["O", 0.3364, 0.1427, 0.6743], ["O", 0.6272, 0.7922, 0.9592], ["Zr", 0.1931, 0.3348, 0.7606], ["O", 0.8276, 0.1507, 0.9579], ["Be", 0.0704, 0.6887, 0.7821], ["O", 0.1586, 0.2096, 0.9082], ["O", 0.2035, 0.4979, 0.7276], ["Zr", 0.4535, 0.3049, 0.7035], ["O", 0.5081, 0.4976, 0.9588], ["O", 0.3358, 0.6963, 0.7711], ["O", 0.9305, 0.126, 0.8125], ["O", 0.5872, 0.3155, 0.7893], ["O", 0.366, 0.077, 0.8138], ["O", 0.9506, 0.4741, 0.6757], ["O", 0.2091, 0.7285, 0.9103], ["O", 0.656, 0.0824, 0.9002], ["Zr", 0.8092, 0.5153, 0.7018], ["Zr", 0.7674, 0.4387, 0.8187], ["Be", 0.7646, 0.0188, 0.6916], ["O", 0.6077, 0.3057, 0.8457], ["Zr", 0.5569, 0.4448, 0.8716], ["O", 0.0999, 0.4083, 0.7911], ["O", 0.9682, 0.4693, 0.8401], ["O", 0.8954, 0.699, 0.6775], ["O", 0.8661, 0.3228, 0.9051], ["O", 0.8189, 0.2859, 0.7904], ["Be", 0.9472, 0.8501, 0.7709], ["Be", 0.4861, 0.2491, 0.8203], ["Be", 0.2239, 0.6315, 0.7453], ["O", 0.1071, 0.94, 0.9136], ["O", 0.9326, 0.5435, 0.7858], ["O", 0.1903, 0.3596, 0.8525], ["O", 0.4543, 0.4458, 0.6766], ["O", 0.3964, 0.47, 0.7744], ["O", 0.5294, 0.7915, 0.9017], ["O", 0.5962, 0.7332, 0.7308], ["Be", 0.2656, 0.7578, 0.9431], ["O", 0.8667, 0.585, 0.9068], ["O", 0.8446, 0.969, 0.7159], ["Zr", 0.9868, 0.2422, 0.9251], ["O", 0.0067, 0.5033, 0.9557], ["Zr", 0.6791, 0.955, 0.9323], ["Zr", 0.5606, 0.165, 0.9247], ["Zr", 0.2155, 0.8848, 0.8828], ["O", 0.5896, 0.0629, 0.7718], ["O", 0.4775, 0.0121, 0.6746], ["O", 0.8773, 0.007, 0.9219]]}, "definitions": "The barrier for holes is the channel's valence edge less the insulator's, and that for electrons is the insulator's conduction edge less the channel's. By our own rule, the glass's valence edge passes over one filled level for every 20 anions, which in oxides usually puts it 0.2 to 0.7 eV under the highest, and with nitrogen can put it further. Its conduction edge passes over up to as many empty levels that are spread over fewer than ten atoms.", "run_times": ["r²SCAN and HSE06 on the channel's crystal (4 atoms): 11 s on 16 vCPUs (Intel Xeon).", "melt, quench and vibrations of the glass with PET-MAD, 6 runs (115 atoms): 1,049 to 3,280 s each on 4 vCPUs (AMD EPYC, Intel Xeon).", "r²SCAN relaxation of the glass in the DFT code, 6 runs (115 atoms): 118 to 645 s each on 16 vCPUs (AMD EPYC, Intel Xeon).", "levels of the glass in the DFT code, once with HSE06 and twice with dielectric-dependent PBE0, 6 runs (115 atoms): 189 to 731 s each on 16 vCPUs (AMD EPYC, Intel Xeon).", "melt and quench of the insulator on the channel with PET-MAD, 10 runs (297 atoms): 646 to 1,842 s each on 16 vCPUs (AMD EPYC, Intel Xeon).", "r²SCAN relaxation of the stack in the DFT code, 10 runs (387 atoms): 262 to 684 s each on 16 vCPUs (AMD EPYC, Intel Xeon)."]}